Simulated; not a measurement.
{"formula": "SrGa2Ge2O8", "space_group": "P2_1/c", "property": "point defect", "of": {"defect": "Ga on Ge's site", "site": ["Ge", "4e", 0.0618, 0.0799, 0.7428]}, "method": {"name": "r²SCAN supercell at one k-point, searched from several starting structures in PBEsol, relaxed in VASP, given its energies by single points in our DFT code, corrected for its size, and set against HSE06's band edges", "program": "VASP 6.6.1 for the supercells' structures, with our DFT code for their energies, our DFT code for the band edges and the permittivity, and pydefect 0.10.1 for the correction", "known_error": "This sort of defect wasn't checked systematically, but donors' levels deeper than 0.1 eV were 0.4 eV from measured ones on average, and anion vacancies' 0.6 eV, and localised holes were up to 0.8 eV too deep; formation energies were 0.5 eV off for Schottky and Frenkel pairs, nearly all in halides, and a like calculation of neutral oxygen vacancies was 0.8 eV off. All those tests but the oxygen vacancies' had VASP's energies for the supercells, and not our DFT code's. The cells weren't relaxed again in our DFT code, which would usually change the energies only slightly. A capture's relaxation and emission peak are more sensitive to that."}, "notes": ["This Ga has no valence electron left to give once the defect's charge is −1, so at +1 the further holes are on the host's atoms. Only the nearest neighbours are listed, so longer bonds may be left out. HSE06 often makes so wide a gap too narrow, by a few tenths of an eV or, in the widest, by over 2 eV, so levels may lie further from one edge or both than is given, and one just inside the true gap may be missed. The edges' error also passes into the formation energies of charged states, and of those with a shallow or localised carrier.", "The remaining notes are on the crystal's structure and ground state.", "The gap in r²SCAN is typically 20 to 30% too narrow, by our tests."], "structure": {"cell": {"a": 8.592, "b": 9.694, "c": 9.214, "beta": 90.51}, "sites": [["Sr", "4e", 0.2499, 0.0869, 0.1152], ["Ga", "4e", 0.069, 0.6934, 0.0532], ["Ga", "4e", 0.4329, 0.0762, 0.7348], ["Ge", "4e", 0.0618, 0.0799, 0.7428], ["Ge", "4e", 0.4411, 0.6986, 0.0575], ["O", "4e", 0.0166, 0.0789, 0.3089], ["O", "4e", 0.0666, 0.6271, 0.6183], ["O", "4e", 0.0697, 0.1976, 0.6001], ["O", "4e", 0.2448, 0.075, 0.8292], ["O", "4e", 0.2614, 0.6348, 0.0022], ["O", "4e", 0.4243, 0.1981, 0.5843], ["O", "4e", 0.433, 0.6296, 0.6174], ["O", "4e", 0.4809, 0.0917, 0.3055]], "relaxed_in": "r²SCAN", "starting_structure": "a measured one from the Crystallography Open Database"}, "values": {"host_band_gap_eV": 5.15, "stable_charges": [1, 0, -1], "transition_levels": [{"charges": "+1/0", "above_valence_band_eV": null, "below_conduction_band_eV": null}, {"charges": "0/-1", "above_valence_band_eV": 2.03, "below_conduction_band_eV": 3.12, "kind": "hole localised at the defect"}], "formation_energy_with_fermi_level_at_valence_band_top_eV": {"+1": null, "0": 1.86, "-1": 3.89}, "formation_energy_with_fermi_level_in_mid_gap_eV": 1.32, "growth_for_these_energies": {"favours_the_defect": "most", "chemical_potentials_from_elements_at_0_K_eV": {"Ga": -3.57, "Ge": -3.39}, "in_equilibrium_with": ["O₂ gas at 1000 K and 1 bar", "solid Ga₂O₃ from the Materials Project", "solid Sr₂Ga₂GeO₇ from our own calculations"]}, "opposite_growth": {"chemical_potentials_from_elements_at_0_K_eV": {"Ga": -1.19, "Ge": 0.0}, "in_equilibrium_with": ["elemental Ge", "solid SrGe₄O₉ from the Materials Project", "solid Sr₂Ga₂GeO₇ from our own calculations"], "adds_to_formation_energy_eV": 1.01}, "unpaired_electrons": {"+1": null, "0": 1, "-1": 0}, "capture_of_a_carrier": {"charge_before": 0, "captures": "electron", "zero_phonon_line_eV": 3.12, "relaxation_energy_eV": 1.24, "mean_phonon_energy_meV": 53, "huang_rhys_factor": 23.5, "classical_barrier_to_nonradiative_capture_eV": 0.71, "emission_peak_if_radiative_eV": 1.87, "emission_width_at_300_K_eV": 0.69}}, "ground_state": {"method": "r²SCAN", "program": "our DFT code", "energy_above_hull_meV_per_atom": 0, "magnetic_order": "none"}, "notes_on_the_results": {"notes": ["Charges from +1 to −1 were calculated, in a supercell of 104 atoms whose images lie 12.5 Å apart. There, at one mean-value k-point, away from Γ, VASP relaxed 13 defect structures with PBEsol, and then, with r²SCAN, the best at each charge that the defect held. A relaxation stops, often at its first step in the second functional, once it is predicted to gain under 4 meV more in the first or 8 meV in the second, and that gain is counted. One that runs out of steps may have up to 50 meV left. The size correction (after Kumagai and Oba) uses a static permittivity of 7.0 to 7.6 by axis. Of two sites it is on the one that is lowest at a charge of −1, by 0.10 eV in PBEsol. Its other charges were started only there, and on another site its levels may differ.", "Aligned by the mean electrostatic potential, HSE06's valence-band top lies 0.83 eV below r²SCAN's, and its conduction-band bottom 0.37 eV above r²SCAN's, whose gap is 3.94 eV with the supercell's settings. Unless it is said below, a deep level stays put while those edges move, so its depth changes by that edge's shift.", "The formation energies and levels are from single points in our DFT code with r²SCAN, at the same k-point, on the structures that VASP relaxed: the perfect cell's and the defect's at charges of +1, 0 and −1, and also as the trapped hole distorts it. The elements' energies are our DFT code's too, as the chemical potentials are. The structures, the spins, the orbitals that decide which states count and the relaxation that follows a capture are VASP's. So are r²SCAN's own gap and band edges above, and the energy by which the perfect crystal traps a carrier, which therefore compares only roughly with the energies here.", "The level (+1/0) isn't settled, since if the localised hole comes out too deep, it comes out too near the valence band. At the level (0/−1) the hole is localised on a single O (one with 2 Ga and 1 Sr neighbours). Its energy is taken from the orbital that it empties, in the distorted cell with that orbital filled, since r²SCAN would spread it out, and moves with the valence-band top from r²SCAN to HSE06.", "At a charge of −1, it has 4 O at 1.84 Å, where Ge had 4 O at 1.75 Å. At a charge of +1, it has 4 O at 1.75 to 1.93 Å, where Ge had 4 O at 1.75 Å, and lies 0.4 Å off the site, and one O atom has moved 1.0 Å off its site, and two O have formed a bond of 1.54 Å. At a charge of 0 the defect has the localised hole. 83% of its orbital is on one O. The O's 2 bonds to Ga, of 1.80 to 1.83 Å, lengthen by 0.11 Å, and its bond to Sr, of 2.47 Å, lengthens by 0.23 Å.", "At a charge of 0 the defect can capture an electron from the conduction-band bottom, which frees 3.12 eV. The atoms then move, by 3.0 amu^½ Å in mass-weighted distance, and give 1.24 eV to phonons, so the emission peaks at 1.87 eV. Of that relaxation, 0.35 eV is the correction for the cell's size, mostly for the ions' polarisation beyond it. The motion and its forces are only those within the cell. By the forces that set off that motion, the phonons' mean energy is 53 meV, and so the Huang–Rhys factor is 24. That makes the band 0.60 eV wide at half its height in the cold, and 0.69 eV at 300 K. The two states' parabolas cross 0.71 eV up, which is the classical barrier to capture without light. Any error in HSE06's gap passes into these energies. Stiff modes rule the phonons' mean energy, so the Huang–Rhys factor is a lower bound. In our tests in GaN, this method's emission peaks were 0.15 to 0.9 eV too low.", "By this method a hole also traps itself in the perfect crystal, by 0.90 eV, so no more than the rest of its depth binds it to the defect.", "O₂ is taken as no richer than at 1000 K and 1 bar, and all else is at 0 K. With the Fermi level less than 1.25 eV below the conduction-band bottom its energy is below zero, so it would form until it had pushed the Fermi level back.", "With two or more holes, this defect may have a lower structure than the search found, since two O atoms can then bond, and not every pair was tried. So the values that this is likeliest to change aren't given, and the others are for the structures that were found."]}, "run_times": {"this_property": ["Our DFT code, r²SCAN single point (52 atoms, 16 k-points): 18 s on 16 vCPUs (AMD EPYC).", "Our DFT code, r²SCAN single point, 5 runs (104 atoms, 1 k-point): from 46 s (charged cell) to 2.1 min (spin-polarised) on 4 vCPUs (Intel Xeon), summing to 6.3 min.", "Our DFT code, HSE06 single point (52 atoms, 8 k-points): 2.4 min on 32 vCPUs (AMD EPYC).", "Our DFT code, r²SCAN single point with band energies (52 atoms, 36 k-points, bands at 4 k-points): 25 s on 16 vCPUs (AMD EPYC).", "Our DFT code, r²SCAN single point with band energies (52 atoms, 36 k-points, bands at 12 k-points): 3.0 min on 4 vCPUs (Intel Xeon).", "Our DFT code, r²SCAN DFPT Γ-point phonons, permittivity and Born charges with their ground state (52 atoms, 16 k-points, further k-points of its own for the field's response): 5.2 min on 16 vCPUs (AMD EPYC).", "pydefect, finite-size charge corrections, 19 runs: 2 to 4 s each on 4 vCPUs (AMD EPYC), summing to 45 s.", "Its runs, timed or not, include those on the perfect crystal, and any on an element, but not those behind its hull of competing phases."]}}